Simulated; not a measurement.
{"film": "Mo", "face": "Mo(321)", "precursor": "Mo(N(CH3)2)4", "co_reactants": ["H2"], "about": "A calculated cycle of thermal atomic layer deposition (ALD), in growth on one face of the film itself, so it says nothing of nucleation on another material. Its values are calculated, and use a measurement only where they say so. The precursor and the process may never have been tried, and volatility wasn't calculated. * marks an adsorbed species, (g) a gas and (s) a solid. Formulas show which atoms are joined, and no multiple bonds.", "caveat": "In rev-vdW-DF2's tests of this slab with Cl, CO and an adatom, a finer k-mesh than the energies' moved an energy of adsorption by up to 0.02 eV (0.9%), a wider cell (where the site was the same) by 0.010 eV (0.5%), and more held layers by 0.007 eV (0.4%), where the percentages are of those energies' mean size.", "series": ["Thermal ALD on Mo(321) with H2, in which the metal's precursor changes", "Thermal ALD on Mo(321) from Mo(N(CH3)2)4, in which the co-reactant changes", "Thermal ALD from Mo(N(CH3)2)4 and H2, in which the film or its face changes"], "conditions": "Mo(N(CH3)2)4 at 10 Pa for 2 s, then H2 at 100 Pa for 10 s, each followed by 5 s in vacuum.", "method": {"slab": "The slab was cut from the crystal at rev-vdW-DF2's lattice (a = 3.149 Å), and is 8.2 Å thick, with its lowest 45% of atoms held. It has narrow (110) terraces, between close-packed steps.", "dft": "Plane-wave PAW DFT in our DFT code. Each adsorbed fragment and each step was calculated alone on a slab about 11 to 14 Å wide. Learned potentials proposed poses and paths, and rev-vdW-DF2 gave the structures and the adsorbates' harmonic vibrations. r²SCAN+rVV10, optB88-vdW and RPBE are single points on those. optB88-vdW is close kin to rev-vdW-DF2, so their agreement shows little. RPBE has no dispersion, and can leave a molecule unbound on those structures, which acts as a false barrier to its landing, so its kinetics means little for bulky precursors.", "network": "The steps were listed by rule: the loss of each ligand, the scissions of small fragments, chosen transfers of H and of ligands, and the ways to volatile products. A step outside that list may be faster. A metal complex or silane that any of our cycles doses is taken only in the pose in which it lands, even where a step makes it on the face. Some have a form that is lower by 0.2 to about 2 eV, so such a step can be far too slow. A larger ligand breaks down only by the one or two routes that a rough search with the learned potential PET-MAD found easiest, and takes H in one order. That choice matters: for one Ru precursor, adding other cycles' carbon fragments cut the growth 7 to 600 times, and the precursor's own deposition thousands of times.", "rates": "Harmonic transition-state theory, on the adsorbates' own modes less a saddle's lowest, with those under 50 cm⁻¹ raised to that, and ideal gases with their full entropy. There's no tunnelling, and equivalent paths count once. Diffusion and a molecule's landing in its adsorbed state are assumed to have no barrier. An atom joins or leaves a solid, with no barrier, as a bare adatom. On a flat face a lone one usually lies well above the solid, so the last ligand may leave more easily at a real step or island. A metal atom can also do so with one of the face's O, as at a kink, and in a further run with one halogen. Either can give etching, which may or may not be real. Where DFT's layers of a compound film's own elements, or of Al or Zn, gather into islands, atoms also pass straight between those and the solids, which can speed etching as well as growth, though a step's values are a lone adatom's. Other atoms first have to leave theirs.", "simulation": "Our own mean-field rate equations, with 15 sites a nm² and nothing fitted to measurements, ran from the clean face for up to 100 cycles. Residues can go on building up for thousands, so even a growth that isn't marked as still changing may later fall, or stop. By-products never return, one with a metal, Si or B but no C or H leaves no faster than its vapour pressure in that functional allows (where it isn't also a reactant, and the calculated solids and 100 Pa of O2 can make it up; RPBE's is often many powers of ten above the others', and can give false etching), and the face keeps its structure. In a cycle, residues stay on top and block the face, and a solid that their chemical potentials favour is only noted. The precursor was also run by itself, on the steps that all its cycles on this face share, and once more with its metal's carbides, nitrides, oxides and phosphides free to grow and one atomic layer of the film within reach. Any carbon of its own can also become graphite, with no barrier, in a third such run, and in no other. In those three its own O, and its N except on a nitride, are crowded as its other fragments are. No other solid has a surface of its own, so the model can miss the growth of an oxide that ends a real window. The cycles ended sooner only where they repeated exactly, or were very slow to integrate. Any others are marked as still changing if their deposit varied by over 5% plus 0.005 atoms a nm² in the last 30, unless they swing. A swing's mean can depend on the time steps. Bare foreign adatoms that are under 1e-20 a site name no solid, unless the face also holds islands of them, or bare carbon chains.", "crowding": "A fragment's binding weakens as in DFT's layers of it, or of one with the same two or more atoms other than H, and steeply beyond the densest, which a small cell can make too sharp for a large ligand. Any other, and NH3, is raised by the layer's spreading pressure times its van der Waals footprint, and if it's volatile by at most its binding. Any attraction in DFT's layers is left out, unless single atoms gather into islands. A gas with a calculated vapour pressure counts as volatile above 1e-4 Pa, a sharp switch that can itself start or stop the growth. Only this cycle's own layers lend their curves, so another cycle on this face may crowd the same fragment differently. A molecule that may lie on top of the layer takes almost no room, so one that evaporates slowly can pile up past a layer. A metal complex's saddle is raised as its reactants are, and any other by the mean of its two sides. There are no hydrogen bonds between unlike species, so NH3 and H2O are hindered too much. In 5678 of our rev-vdW-DF2 calculations of a fragment or a saddle in a layer of another, made after this rule was chosen, the mean rise was 0.52 eV, and 0.80 eV by this rule, whose mean error was 0.50 eV (77% of the rises' mean size). 40% of those layers were of O, CO, Cl or F, and 75% on pure metals. A full layer can jam, since a step's products need their whole size in it, which can give a false lack of growth. Growth can be very sensitive to those sizes: making one residue 7% smaller cut one cycle's a hundredfold, and giving fragments that differ only in H their own sizes, in place of one, moved some onsets by over 200 K, in several functionals alike. The model also assumes that H crowds only H, that bare metal atoms crowd only each other, that a co-reactant's own O, N, halogen, Si, B, Al or Zn species crowd only each other (but for O beside a halide or oxide precursor), and that all the rest crowd each other. In DFT's layers those groups do crowd each other. The assumption stands in for a real layer's defects and for reactions on top of it, so the groups' amounts can add up to more than a real face holds. One further run has a single group. Where a layer was calculated in two cells, and its lone fragment binds more strongly in the wider one than in the narrower, that gain is left out, as is any smaller repulsion."}, "checks_against_measurements": ["This model missed our pass mark against published processes (70% of each outcome right, and temperatures within 50 K, better than guessing their median and 75% in order). So did an earlier version, whose cases guided its changes. It ran at its own doses, on flat faces, and is fitted to no case, but wasn't built blind to any. Growth counted, self-limited or not, at any temperature that the paper tried, unless one foreign solid stayed favoured. The figures are rev-vdW-DF2's. Its new cases are too few for a pass. Of 6 processes that grew the metal, it grew it in 3, but all of those are just old cases with one more dose. In 6 that grew an oxide or a nitride, it grew no metal, but nothing else either. For 7 precursors, its temperatures of decomposition were a mean 219 K from the published ones (42% of the absolute temperature; +162 K with its sign), or 120 K (23%; +40 K) if their carbon can become graphite, against 85 K for guessing their median. Many of the published ones are only upper bounds, and one is disputed. On the old cases, which are no test of the changes, it grew the metal in 19 of the 24 that did (RPBE in 4, and rev-vdW-DF2 in 2 if every adsorbate crowds every other), and wrongly in 3 of the 11 that didn't. It was off by 78 K (16%; +58 K) in 18 lowest reported temperatures of growth, against 47 K for guessing, and by 267 K (50%; +255 K) in 8 of decomposition, or 126 K (24%; +37 K) with graphite, against 86 K. Temperatures outside 50 to 650 °C count as those ends, and without graphite 9 of the 15 precursors didn't decompose below 650 °C. Most of the processes that grew the metal burn the ligands of Ru, Rh or Ir, and none confirms the model's growth from a chloride, or of a silicide or an aluminide.", "Against the tabulated enthalpies of 26 whole reactions of 12 precursors (halides, carbonyls and RuO₄), for each molecule of precursor, the mean absolute error was 1.57 eV (47% of the mean size) in rev-vdW-DF2, 1.59 (47%) in r²SCAN+rVV10, 1.94 (57%) in optB88-vdW and 1.76 (52%) in RPBE. Every one was too far uphill in every method, so the methods' spread doesn't show this error. VASP repeated three of them in all but RPBE, and was a further 0.05 to 0.36 eV uphill (2% to 13% of the error). In rev-vdW-DF2, 93 differences between them of over 0.3 eV (5.1 on average) were 15% off, and 95% had the right sign. So rev-vdW-DF2 missed our pass mark (0.5 eV and 15%). For 3 that burn two precursors' ligands, the mean absolute error was 5.53 eV (8.9% of the mean size) in rev-vdW-DF2, 4.46 (7.1%) in r²SCAN+rVV10, 5.67 (9.1%) in optB88-vdW and 4.88 (7.8%) in RPBE. So rev-vdW-DF2 missed our pass mark (the same).", "Against 15 barriers of small molecules on Ru, Rh, Ir and NiAl, derived from measurements (three are those of functionals that match molecular beams, one of them RPBE), the mean absolute error was 0.41 eV (46% of the mean size) in rev-vdW-DF2, 0.50 (55%) in r²SCAN+rVV10, 0.35 (39%) in optB88-vdW and 0.16 (18%) in RPBE. On average rev-vdW-DF2 put the 7 from the gas 0.56 eV (77%) too low, the 5 splittings on the surface 0.29 eV (31%) too low and the 3 recombinations 0.28 eV (22%) too high. In rev-vdW-DF2, 29 differences between them of over 0.2 eV (0.87 on average) were 58% off, and 86% had the right sign. So rev-vdW-DF2 missed our pass mark (0.2 eV and 25%, with differences under 50% off and 85% right in sign). RPBE met it. Trends between faces are barely tested. No measured case had a halogen, a precursor or a large ligand, or was on Mo or a silicide.", "Against 9 binding energies of H, O and small molecules on Ru, Rh and Ir, derived from measurements, the mean absolute error was 0.33 eV (29% of the mean size) in rev-vdW-DF2, 0.49 (43%) in r²SCAN+rVV10, 0.33 (29%) in optB88-vdW and 0.29 (25%) in RPBE. In rev-vdW-DF2, all of them were too strong. RPBE's error is mostly that of NH₃ and two alkanes, which it binds too weakly or not at all. In rev-vdW-DF2, 7 differences between them of over 0.2 eV (0.61 on average) were 25% off, and 100% had the right sign. So rev-vdW-DF2 missed our pass mark (0.2 eV and 25%, with differences under 50% off and 85% right in sign). Trends between faces are barely tested. No measured case had a halogen, a precursor or a large ligand, or was on Mo or a compound."], "this_network": {"fragments": 47, "steps": {"with a saddle": 76, "with no saddle on their lowest proposed path": 1, "with an estimated top": 1}, "layers": 12}, "how_steps_are_given": "Each functional's list is the reaction energy and the barrier (electronic, in eV), and log10 of the rate constant per second at 200, 300 and 400 °C. All are for the bare face, and count from reactants that lie apart, so crowding changes them. A rate is the constant times each reactant's coverage, and a landing's is for one site at its dose's pressure. The bonds and the prefactor are rev-vdW-DF2's, and the prefactor goes with the electronic barrier at 300 °C. The lists of fastest steps rank only scissions, chosen transfers and desorption, and not additions or most other reverse steps, which may be faster.", "cycle": {"simulation": "rev-vdW-DF2's at 400 °C", "outcome": "no growth of Mo, with solid MoC favoured", "route": "A closed route for one unit of film, which doesn't run at any useful rate. It's pieced together from the commonest steps in any of that simulation's cycles, with a preference for taking up a co-reactant and for ordinary by-products.", "net": {"reaction": "Mo(N(CH3)2)4(g) + 2 H2(g) → Mo(s) + 4 HN(CH3)2(g)", "electronic energy, and free energy at 200, 300 and 400 °C with each gas at 1 bar, in eV": {"rev-vdW-DF2": [-1.64, -2.25, -2.45, -2.64], "r²SCAN+rVV10": [-1.79, -2.4, -2.6, -2.79], "optB88-vdW": [-1.31, -1.93, -2.13, -2.32], "RPBE": [-2.17, -2.78, -2.98, -3.17]}, "agreement": "The functionals agree on the sign at 300 °C, where they differ by up to 0.85 eV, or 33% of its mean size.", "by_other_methods": {"about": "Enthalpy at 298 K, partly from measurement. The gases and the solid's free atoms are in each method, in Gaussians, with rev-vdW-DF2's vibrations. The atoms condense by their elements' measured enthalpies of sublimation (CRC Handbook, 2000), and a compound forms from its elements in rev-vdW-DF2. It has no spin–orbit coupling, whose lowering of a heavy atom would put deposition further downhill. No rate or simulation uses it. Against the tabulated enthalpies of 12 reductions of gaseous halides and oxides by H₂, the mean absolute error was 0.46 eV (20% of the mean size) in ωB97M-V, 0.55 (23%) in ωB97M(2) and 0.35 (15%) in CCSD(T). So ωB97M-V missed our pass mark (0.5 eV and 15%). On the 26 reactions by which the slabs' methods were checked, the mean absolute error was 0.72 eV (21% of the mean size) in ωB97M-V, 0.85 (25%) in ωB97M(2) and 0.32 (9.4%) in CCSD(T). On the 3 that burn ligands, the mean absolute error was 1.68 eV (2.7% of the mean size) in ωB97M-V, 1.68 (2.7%) in ωB97M(2) and 0.32 (2.1%) in CCSD(T) (on the 1 that gave a value). No scored case had Rh or Ir.", "enthalpy_at_25_°C_eV": {"CCSD(T)": -2.09, "ωB97M-V": -2.45, "ωB97M(2)": -1.97}}}, "doses": [{"dose": "Mo(N(CH3)2)4", "sum": "Mo(N(CH3)2)4(g) + 4 H* → Mo(s) + 4 HN(CH3)2(g)", "steps": [{"step": "Mo(N(CH3)2)4(g) → Mo(N(CH3)2)4*", "rev-vdW-DF2": [-4.31, 0.0, 3.7, 3.6, 3.6], "r²SCAN+rVV10": [-4.8, 0.0, 3.7, 3.6, 3.6], "optB88-vdW": [-4.26, 0.0, 3.7, 3.6, 3.6], "RPBE": [-0.95, 0.0, 3.7, 2.9, 1.7]}, {"step": "Mo(N(CH3)2)4* + H* → Mo(N(CH3)2)3* + HN(CH3)2*", "note": "Its top isn't a converged saddle, but is held where a learned potential's was.", "rev-vdW-DF2": [-1.05, 0.9, 3.3, 5.0, 6.2], "r²SCAN+rVV10": [-1.07, 1.05, 1.8, 3.8, 5.2], "optB88-vdW": [-0.99, 0.86, 3.8, 5.4, 6.6], "RPBE": [-1.29, 0.81, 4.3, 5.8, 6.9], "log10_prefactor": 13.0}, {"step": "Mo(N(CH3)2)3* → Mo(N(CH3)2)2* + N(CH3)2*", "rev-vdW-DF2": [-1.23, 0.03, 12.6, 12.7, 12.7], "r²SCAN+rVV10": [-1.22, 0.02, 12.6, 12.7, 12.7], "optB88-vdW": [-1.25, 0.02, 12.7, 12.7, 12.7], "RPBE": [-1.6, 0.0, 13.0, 13.1, 13.1], "bonds_at_the_saddle": "Mo–N 2.71 Å", "log10_prefactor": 12.9}, {"step": "Mo(N(CH3)2)2* + H* → Mo(N(CH3)2)* + HN(CH3)2*", "times": "3", "note": "Its top is the highest of several saddles.", "rev-vdW-DF2": [0.79, 1.58, -4.1, -1.1, 1.0], "r²SCAN+rVV10": [0.86, 1.75, -5.9, -2.5, -0.2], "optB88-vdW": [0.78, 1.6, -4.3, -1.3, 0.9], "RPBE": [0.3, 1.52, -3.5, -0.6, 1.5], "bonds_at_the_saddle": "Mo–N 2.23 Å, N–H 1.31 Å", "log10_prefactor": 12.8}, {"step": "Mo(N(CH3)2)* → Mo* + N(CH3)2*", "rev-vdW-DF2": [-0.37, 0.35, 9.1, 9.7, 10.2], "r²SCAN+rVV10": [-0.36, 0.35, 9.0, 9.7, 10.1], "optB88-vdW": [-0.38, 0.35, 9.0, 9.7, 10.2], "RPBE": [-0.37, 0.43, 8.3, 9.0, 9.6], "bonds_at_the_saddle": "Mo–N 2.53 Å", "log10_prefactor": 12.8}, {"step": "Mo(N(CH3)2)* + N(CH3)2* → Mo(N(CH3)2)2*", "times": "2", "rev-vdW-DF2": [0.42, 0.81, 3.9, 5.4, 6.4], "r²SCAN+rVV10": [0.48, 0.87, 3.3, 4.9, 5.9], "optB88-vdW": [0.43, 0.8, 4.0, 5.4, 6.4], "RPBE": [0.8, 1.17, 0.1, 2.2, 3.7], "bonds_at_the_saddle": "Mo–N 2.56 Å", "log10_prefactor": 12.5}, {"step": "HN(CH3)2* → HN(CH3)2(g)", "times": "4", "rev-vdW-DF2": [1.43, 1.43, 2.2, 4.6, 6.3], "r²SCAN+rVV10": [1.57, 1.57, 0.6, 3.3, 5.2], "optB88-vdW": [1.47, 1.47, 1.7, 4.2, 6.0], "RPBE": [0.7, 0.7, 9.9, 11.0, 11.7], "log10_prefactor": 17.2}, {"step": "Mo* → Mo(s)", "reaction_energy_eV": {"rev-vdW-DF2": -0.52, "r²SCAN+rVV10": -0.58, "optB88-vdW": -0.5, "RPBE": -0.5}}]}, {"dose": "H2", "sum": "2 H2(g) → 4 H*", "steps": [{"step": "H2(g) → H2*", "times": "2", "rev-vdW-DF2": [-0.44, 0.0, 5.8, 5.7, 5.7], "r²SCAN+rVV10": [-0.57, 0.0, 5.8, 5.7, 5.7], "optB88-vdW": [-0.41, 0.0, 5.8, 5.7, 5.7], "RPBE": [-0.27, 0.0, 5.8, 5.7, 5.7]}, {"step": "H2* → 2 H*", "times": "2", "rev-vdW-DF2": [-1.09, 0.04, 13.0, 13.1, 13.1], "r²SCAN+rVV10": [-1.22, 0.01, 13.0, 13.1, 13.1], "optB88-vdW": [-1.1, 0.05, 13.0, 13.1, 13.1], "RPBE": [-1.1, 0.03, 13.0, 13.1, 13.1], "bonds_at_the_saddle": "H–H 1.11 Å", "log10_prefactor": 13.4}]}]}, "competing_reactions": {"fastest_steps_of_each_reactant_and_ligand": {"Mo(N(CH3)2)4*": [{"step": "Mo(N(CH3)2)4* → Mo(N(CH3)2)3* + N(CH3)2*", "note": "Its lowest proposed path had no saddle. Any further barrier is the height of a pose on that path over the lowest one.", "rev-vdW-DF2": [-2.25, 0.08, 11.8, 12.0, 12.0], "r²SCAN+rVV10": [-2.41, 0.04, 12.2, 12.3, 12.3], "optB88-vdW": [-2.2, 0.1, 11.6, 11.8, 11.9], "RPBE": [-2.38, 0.15, 11.1, 11.4, 11.5], "log10_prefactor": 12.7}, {"step": "Mo(N(CH3)2)4* → Mo(CH3NCH2)(N(CH3)2)3* + H*", "rev-vdW-DF2": [-0.79, 0.48, 9.2, 9.8, 10.4], "r²SCAN+rVV10": [-0.91, 0.54, 8.6, 9.4, 10.0], "optB88-vdW": [-0.81, 0.52, 8.8, 9.5, 10.1], "RPBE": [-1.17, 0.57, 8.2, 9.1, 9.7], "bonds_at_the_saddle": "C–H 1.45 Å", "log10_prefactor": 14.1}, {"step": "Mo(N(CH3)2)4* + H* → Mo(N(CH3)2)3* + HN(CH3)2*", "values": "as above"}, {"step": "Mo(N(CH3)2)4* → Mo(N(CH3)2)4(g)", "rev-vdW-DF2": [4.31, 4.31, -23.7, -15.8, -10.2], "r²SCAN+rVV10": [4.8, 4.8, -28.9, -20.0, -13.8], "optB88-vdW": [4.26, 4.26, -23.2, -15.3, -9.8], "RPBE": [0.95, 0.95, 12.1, 13.1, 13.1], "log10_prefactor": 22.2}], "H2*": [{"step": "H2* → 2 H*", "values": "as above"}, {"step": "H2* → H2(g)", "rev-vdW-DF2": [0.44, 0.44, 10.3, 11.0, 11.5], "r²SCAN+rVV10": [0.57, 0.57, 8.9, 9.9, 10.5], "optB88-vdW": [0.41, 0.41, 10.6, 11.3, 11.8], "RPBE": [0.27, 0.27, 12.1, 12.5, 12.8], "log10_prefactor": 14.9}], "N(CH3)2*": [{"step": "N(CH3)2* → CH3NCH2* + H*", "rev-vdW-DF2": [-0.34, 0.49, 8.8, 9.5, 10.0], "r²SCAN+rVV10": [-0.45, 0.48, 9.0, 9.6, 10.1], "optB88-vdW": [-0.24, 0.56, 8.0, 8.9, 9.5], "RPBE": [-0.16, 0.57, 7.9, 8.8, 9.4], "bonds_at_the_saddle": "C–H 1.56 Å", "log10_prefactor": 13.8}]}, "the_precursor_alone": {"about": "One dose and purge of the precursor on the clean face at 400 °C, in rev-vdW-DF2's simulation.", "gases_given_off_less_taken_up_per_nm2": {"H2(g)": 13, "N2(g)": 1.8, "Mo(N(CH3)2)4(g)": -1.1, "CH3NCH2(g)": 0.16}, "left_on_each_nm2": {"C*": 6.6, "C2*": 1.0, "N*": 0.73}, "one_of_its_routes": "Mo(N(CH3)2)4(g) → Mo(s) + 12 H2(g) + 2 N2(g) + 8 C*", "steps": [{"step": "Mo(N(CH3)2)4(g) → Mo(N(CH3)2)4*", "values": "as above"}, {"step": "Mo(N(CH3)2)4* → Mo(N(CH3)2)3* + N(CH3)2*", "values": "as above"}, {"step": "Mo(N(CH3)2)3* → Mo(N(CH3)2)2* + N(CH3)2*", "values": "as above"}, {"step": "Mo(N(CH3)2)2* → Mo(N(CH3)2)* + N(CH3)2*", "rev-vdW-DF2": [-0.42, 0.38, 8.5, 9.2, 9.7], "r²SCAN+rVV10": [-0.48, 0.39, 8.4, 9.2, 9.7], "optB88-vdW": [-0.43, 0.37, 8.6, 9.3, 9.8], "RPBE": [-0.8, 0.37, 8.6, 9.3, 9.8], "bonds_at_the_saddle": "Mo–N 2.56 Å", "log10_prefactor": 12.6}, {"step": "Mo(N(CH3)2)* → Mo* + N(CH3)2*", "values": "as above"}, {"step": "N(CH3)2* → CH3NCH2* + H*", "times": "4", "values": "as above"}, {"step": "CH3NCH2* → CH3NCH* + H*", "times": "4", "rev-vdW-DF2": [-0.47, 0.46, 9.3, 10.0, 10.5], "r²SCAN+rVV10": [-0.57, 0.52, 8.7, 9.5, 10.1], "optB88-vdW": [-0.45, 0.49, 9.1, 9.8, 10.3], "RPBE": [-0.41, 0.46, 9.4, 10.1, 10.6], "bonds_at_the_saddle": "C–H 1.51 Å", "log10_prefactor": 14.1}, {"step": "CH3NCH* → CH3NC* + H*", "times": "4", "rev-vdW-DF2": [-0.43, 0.51, 9.2, 9.9, 10.5], "r²SCAN+rVV10": [-0.47, 0.58, 8.6, 9.4, 10.0], "optB88-vdW": [-0.44, 0.56, 8.7, 9.5, 10.1], "RPBE": [-0.43, 0.58, 8.5, 9.3, 10.0], "bonds_at_the_saddle": "C–H 1.48 Å", "log10_prefactor": 14.4}, {"step": "CH3NC* → CH3N* + C*", "times": "4", "rev-vdW-DF2": [-0.62, 0.8, 4.9, 6.3, 7.3], "r²SCAN+rVV10": [-0.72, 0.84, 4.5, 6.0, 7.1], "optB88-vdW": [-0.63, 0.8, 4.9, 6.3, 7.3], "RPBE": [-0.6, 0.84, 4.5, 6.0, 7.1], "bonds_at_the_saddle": "C–N 1.98 Å", "log10_prefactor": 13.4}, {"step": "CH3N* → CH2N* + H*", "times": "4", "rev-vdW-DF2": [-0.59, 0.46, 8.6, 9.2, 9.7], "r²SCAN+rVV10": [-0.7, 0.48, 8.4, 9.1, 9.5], "optB88-vdW": [-0.48, 0.54, 7.8, 8.5, 9.1], "RPBE": [-0.28, 0.62, 6.9, 7.8, 8.4], "bonds_at_the_saddle": "C–H 1.59 Å", "log10_prefactor": 13.3}, {"step": "CH2N* → HCN* + H*", "times": "4", "rev-vdW-DF2": [-0.39, 0.65, 7.8, 8.8, 9.5], "r²SCAN+rVV10": [-0.5, 0.7, 7.2, 8.3, 9.1], "optB88-vdW": [-0.4, 0.72, 7.1, 8.2, 9.0], "RPBE": [-0.55, 0.71, 7.2, 8.3, 9.1], "bonds_at_the_saddle": "C–H 1.57 Å", "log10_prefactor": 14.5}, {"step": "HCN* → CN* + H*", "times": "4", "rev-vdW-DF2": [-0.42, 0.55, 9.0, 9.8, 10.3], "r²SCAN+rVV10": [-0.51, 0.55, 9.0, 9.8, 10.3], "optB88-vdW": [-0.43, 0.61, 8.3, 9.2, 9.9], "RPBE": [-0.35, 0.68, 7.5, 8.6, 9.3], "bonds_at_the_saddle": "C–H 1.46 Å", "log10_prefactor": 14.6}, {"step": "CN* → C* + N*", "times": "4", "rev-vdW-DF2": [-0.22, 1.1, 1.3, 3.3, 4.7], "r²SCAN+rVV10": [-0.23, 1.22, 0.1, 2.3, 3.9], "optB88-vdW": [-0.23, 1.1, 1.4, 3.4, 4.8], "RPBE": [-0.24, 1.14, 1.0, 3.0, 4.5], "bonds_at_the_saddle": "C–N 2.05 Å", "log10_prefactor": 13.0}, {"step": "2 H* → H2*", "times": "12", "rev-vdW-DF2": [1.09, 1.13, 1.6, 3.8, 5.3], "r²SCAN+rVV10": [1.22, 1.23, 0.1, 2.6, 4.3], "optB88-vdW": [1.1, 1.15, 1.4, 3.6, 5.1], "RPBE": [1.1, 1.13, 1.5, 3.7, 5.2], "bonds_at_the_saddle": "H–H 1.11 Å", "log10_prefactor": 13.7}, {"step": "H2* → H2(g)", "times": "12", "values": "as above"}, {"step": "2 N* → N2*", "times": "2", "rev-vdW-DF2": [1.49, 1.7, -5.1, -2.0, 0.3], "r²SCAN+rVV10": [1.68, 1.91, -7.3, -3.8, -1.3], "optB88-vdW": [1.53, 1.74, -5.5, -2.3, 0.0], "RPBE": [1.61, 1.84, -6.6, -3.2, -0.8], "bonds_at_the_saddle": "N–N 1.72 Å", "log10_prefactor": 13.0}, {"step": "N2* → N2(g)", "times": "2", "rev-vdW-DF2": [1.91, 1.91, -3.3, 0.2, 2.6], "r²SCAN+rVV10": [2.03, 2.03, -4.6, -0.9, 1.7], "optB88-vdW": [1.79, 1.79, -2.1, 1.2, 3.5], "RPBE": [0.99, 0.99, 6.4, 8.2, 9.5], "log10_prefactor": 17.0}, {"step": "Mo* → Mo(s)", "values": "as above"}]}, "by_thermodynamics": {"about": "Each reactant's most favourable overall reaction by itself or with the film, whatever its rate, among the calculated solids and this network's gases, by rev-vdW-DF2's free energy at 300 °C.", "Mo(N(CH3)2)4": {"reaction": "23 Mo(s) + Mo(N(CH3)2)4(g) → 8 Mo2C(s) + 4 Mo2N(s) + 12 H2(g)", "electronic energy, and free energy at 200, 300 and 400 °C with each gas at 1 bar, in eV": {"rev-vdW-DF2": [-6.61, -15.47, -16.73, -18.03], "r²SCAN+rVV10": [-4.98, -13.84, -15.09, -16.4], "optB88-vdW": [-6.14, -14.99, -16.25, -17.55], "RPBE": [-2.38, -11.24, -12.49, -13.79]}, "agreement": "The functionals agree on the sign at 300 °C, where they differ by up to 4.24 eV, or 28% of its mean size."}, "H2": "none"}, "decomposition_in_the_gas": {"method": "Single points in Gaussian bases in our DFT code, on PBE0-D3(BJ) structures, for the single steps that a search with the learned potential OrbMol-v2 found likeliest. Saddles have transition-state theory's rates, and bonds that break without one a ceiling, from rejoining at every collision. The rates are for 10 Pa of the vapour in 100 Pa of N2, and are forward ones alone, so less is lost where the products rejoin. Surfaces, chains and routes of several steps aren't counted, and can be far faster. Against 5 measured rates of silanes' and aluminium alkyls' eliminations at high pressure, the rates were off by a mean factor of 18.1 in ωB97M-V, 19.8 in PBE0-D3(BJ) and 86.0 in r²SCAN-D4. As free-energy barriers, in ωB97M-V, 8 differences between them of over 0.2 eV (0.68 on average) were 29% off, and 100% had the right sign. So ωB97M-V missed our pass mark (tenfold, with differences under 50% off and 85% right in sign). No transition metal's rate was checked, nor the slowing at low pressure. These rates aren't in the simulation.", "Mo(N(CH3)2)4": {"fastest_at_400_°C": "Mo(N(CH3)2)4 → Mo(N(CH3)2)3(CH3N) + CH3", "log10 of a ceiling on the calculated channels' forward rate per second at 200, 300 and 400 °C": {"ωB97M-V": [-1.0, 2.5, 5.1], "PBE0-D3(BJ)": [0.7, 4.1, 6.2], "r²SCAN-D4": [4.8, 6.6, 6.8], "ωB97M(2)": [0.7, 4.1, 6.2]}}, "H2": {"fastest_at_400_°C": "H2 → 2 H", "log10 of a ceiling on the calculated channels' forward rate per second at 200, 300 and 400 °C": {"ωB97M-V": [-39.8, -31.6, -25.8], "PBE0-D3(BJ)": [-38.0, -30.1, -24.5], "r²SCAN-D4": [-39.4, -31.3, -25.6], "ωB97M(2)": [-39.8, -31.6, -25.8], "CCSD(T)": [-40.2, -31.9, -26.1]}}}}, "simulated_growth": {"about": "Simulated every 25 °C. Growth is the metal's atoms a nm² in the last cycle, and counts from 0.15. It's unlimited, as in chemical vapour deposition, if it's over 30 or if a dose of the precursor by itself still deposits over a quarter as much after 200 to 1,900 s of it, on the shared steps, which lack any traps or routes that this cycle's add. That deposit may then still be changing, by tenfold or more. What one reactant deposits otherwise is named at about that share, and etching is a net loss of the metal. Such rates assume an endless supply of gas. Self-limited growth needn't be saturated, since the cycle may clear the residues that stop a reactant by itself. A window is where growth is self-limited, the metal's share of the deposit is within 9 at.% of the film's, the precursor doesn't go on depositing with its residues, and no foreign solid is named. One is named only if it's favoured at the end of every dose (in unlimited growth, of the precursor's), among the elements and the incomplete set of compounds, nearly all binary, that were calculated. The face also has to hold over one atom a nm² of each of its foreign elements, even if only in whole ligands, so a solid may be favoured within a window too. Of several, the one that gains most for each of its atoms is named, though another may be more stable. All four functionals put every checked deposition from a halide, a carbonyl or RuO4 too far uphill, by about half of its enthalpy's mean size, so a lack of growth, or etching, may be false even where they agree.", "doubt": "In the model all sites are alike, and each fragment and top has the best place that was found, so on this face every site can act as the step's edge, and the terraces have no paths of their own. The precursor's carbon has no sink in the model's main runs, so any that stays shuts the face, and limits the growth by assumption. A lack of deposition by the precursor alone, or a window's upper end, is therefore no sign that it's stable. In the other limit, if its carbon can also become graphite with no barrier, which may be too easy, the precursor alone first goes on depositing at 300 °C in rev-vdW-DF2. Only bare C atoms and chains become graphite, so any other fragments can jam the face, and delay that by over 100 K. Near or below the simulated amounts of C*, DFT's layers rebuild the face or react, so their saturation is unsure, and a real face may go on reacting.", "rev-vdW-DF2": {"outcomes": {"50 to 175 °C": "no growth of Mo, with solid C favoured", "200 to 650 °C": "no growth of Mo, with solid MoC favoured"}, "°C": [100, 150, 200, 250, 300, 350, 400], "Mo in a cycle": [0, 0, 0, 0, 0, 0, 0], "Mo from the precursor alone, with no sink for its carbon": [0, 0, 0, 0, 0.0058, 0, 0], "Mo from the precursor alone, if its residues can form solids, and its carbon graphite, with no barrier": [0, 0, 0, 0.085, 0.35, 1.7, 6.3], "C left in broken ligands by its first dose": [8.8, 8.4, 7.7, 7.0, 6.6, 7.2, 8.6], "at_400_°C_where_the_cycles_give_no_growth": {"left_on_each_nm2": {"C*": 5.2, "C2*": 2.4}, "most_limiting_step": "CH2CH* + H* → C2H4*, in the dose and purge of H2. Its barrier on the bare face is 1.06 eV. Made ten times faster both ways, it raises the growth a few cycles later from 0.005 to 0.011, the most of 24 tried that pile up no residue. Over the last 20 of 200 more cycles the mean growth is 0.012 with that haste, and 0.005 without."}}, "r²SCAN+rVV10": {"outcomes": {"50 to 75 °C": "no growth of Mo, with solid C favoured", "100 to 650 °C": "no growth of Mo, with solid MoC favoured"}, "°C": [100, 150, 200, 250, 300, 350, 400], "Mo in a cycle": [0, 0, 0, 0.0057, 0.0099, 0.0096, 0.013], "Mo from the precursor alone, with no sink for its carbon": [0, 0, 0, 0, 0, 0, 0], "Mo from the precursor alone, if its residues can form solids, and its carbon graphite, with no barrier": [0, 0, 0.0085, 0.013, 0.19, 0.8, 3.7], "C left in broken ligands by its first dose": [9.2, 9.1, 8.7, 7.8, 7.3, 6.9, 8.0], "at_400_°C_where_the_cycles_give_no_growth": {"left_on_each_nm2": {"C2*": 3.9, "C*": 2.6, "N*": 0.054}, "most_limiting_step": "CH3NCH2* → CH3NCH2(g), in the dose and purge of Mo(N(CH3)2)4. Its barrier on the bare face is 2.94 eV. Made ten times faster both ways, it raises the growth a few cycles later from 0.013 to 0.046, the most of 23 tried that pile up no residue. Over the last 20 of 200 more cycles the mean growth is 0.047 with that haste, and 0.013 without."}}, "optB88-vdW": {"outcomes": {"50 to 425 °C": "no growth of Mo, with solid C favoured", "450 to 650 °C": "no growth of Mo, with solid MoC favoured"}, "°C": [100, 150, 200, 250, 300, 350, 400], "Mo in a cycle": [0, 0, 0, 0.0068, 0, 0, 0.0055], "Mo from the precursor alone, with no sink for its carbon": [0, 0, 0, 0, 0.016, 0.0066, 0], "Mo from the precursor alone, if its residues can form solids, and its carbon graphite, with no barrier": [0, 0.0097, 0, 0.044, 0.21, 1.2, 5.7], "C left in broken ligands by its first dose": [8.6, 8.3, 7.6, 6.7, 6.5, 6.7, 8.0], "at_400_°C_where_the_cycles_give_no_growth": {"left_on_each_nm2": {"C*": 4.9, "C2*": 2.6}, "most_limiting_step": "Mo(N(CH3)2)4* → Mo(N(CH3)2)3* + N(CH3)2*, in the dose and purge of Mo(N(CH3)2)4. Its barrier on the bare face is 0.10 eV. Made ten times faster both ways, it raises the growth a few cycles later from 0.0055 to 0.025, the most of 18 tried that pile up no residue. Over the last 20 of 200 more cycles the mean growth is 0.012 with that haste, and 0.0052 without."}}, "RPBE": {"outcomes": {"50 to 650 °C": "no growth of Mo, with solid Mo2C favoured"}, "°C": [100, 150, 200, 250, 300, 350, 400], "Mo in a cycle": [0, 0, 0, 0, 0, 0, 0], "Mo from the precursor alone, with no sink for its carbon": [0, 0, 0, 0, 0, 0, 0], "Mo from the precursor alone, if its residues can form solids, and its carbon graphite, with no barrier": [0, 0, 0, 0, 0, 0, 0], "C left in broken ligands by its first dose": [5.4, 5.2, 4.9, 4.8, 4.6, 4.5, 4.4], "at_400_°C_where_the_cycles_give_no_growth": {"left_on_each_nm2": {"C*": 4.8, "N*": 2.3, "C2*": 0.19}, "most_limiting_step": "The face is still slowly filling with C, of which the doses remove less than they bring."}}, "rev-vdW-DF2, if every adsorbate crowds every other": {"50 to 75 °C": "no growth of Mo, with solid C favoured; the precursor by itself deposits more if its residues can form Mo2C", "100 °C": "no growth of Mo, with solid MoC favoured; the precursor by itself deposits more if its residues can form Mo2C", "125 °C": "no growth of Mo, with solid MoC favoured; the precursor by itself deposits more if its residues can form MoC", "150 to 250 °C": "no growth of Mo, with solid MoC favoured; the precursor by itself deposits more if its residues can form Mo2C", "275 to 650 °C": "no growth of Mo, with solid MoC favoured; the precursor by itself deposits more if its residues can form MoC"}}, "one_simulated_cycle": {"about": "Cycle 66 of rev-vdW-DF2's simulation at 400 °C, on each nm². Only the largest amounts are given.", "doses": [{"dose": "Mo(N(CH3)2)4", "gases_given_off_less_taken_up": {"CH3NCH2(g)": 0.017, "H2(g)": 0.017}, "left_after_its_purge": {"C*": 5.2, "C2*": 2.4}}, {"dose": "H2", "gases_given_off_less_taken_up": {"H2(g)": -0.0077}, "left_after_its_purge": {"C*": 5.2, "C2*": 2.4}}]}, "simulated_window_up_to_400_°C": {"rev-vdW-DF2": "none", "r²SCAN+rVV10": "none", "optB88-vdW": "none", "RPBE": "none", "agreement": "No functional has one.", "rev-vdW-DF2, if every adsorbate crowds every other": "none"}}